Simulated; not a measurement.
{"formula": "RuPt3", "space_group": "P4/mmm", "property": "orbital make-up of the electronic states", "method": {"name": "r²SCAN, with Löwdin's projections of the states", "program": "our DFT code", "known_error": "In our tests on 61 crystals, our DFT code and VASP agreed within 0.05 eV on a centre and 1 point on a share nine times in ten, but another choice of orbitals often changes a share by 10 to 60% of itself, and typically moves a centre by 0.1 eV, or by 0.3 for an early metal's d and 0.7 for a metal's p."}, "notes": ["Our DFT code projects the states on free atoms' orbitals, made orthogonal by Löwdin's method, and our own script averages over energy, so counts and shares are approximate.", "A shell's centre is the mean energy of the middle 80% of its filled states, over all its element's atoms, and its marks are the means around their 10% and 90% points. Its count includes its share of the bonds, so a formally empty shell has one too.", "Energies are from the Fermi level, and states are counted down to −12 eV. A shell may have gaps between its marks, so its centre is a mean and needn't be a level. Weight in a distant band can pull a mark far out, and the centre too.", "Densities of states are of both spins, and are converged to about 5%, except beside narrow peaks and in dips. Those at the Fermi level are averaged over about 0.1 eV, so beside a steep edge they take in its tail.", "The rest of the states lies in shells that aren't named, such as most elements' outer s, or in no orbital, as between the atoms. Most metals' empty p shells aren't projected on, so their neighbours' counts and shares take in part of that weight.", "These states are calculated without spin–orbit coupling, which would split Pt 5d."], "structure": {"cell": {"a": 2.749, "c": 7.849}, "sites": [["Ru", "1a", 0, 0, 0], ["Pt", "1b", 0, 0, 0.5], ["Pt", "2h", 0.5, 0.5, 0.2374]], "relaxed_in": "r²SCAN", "starting_structure": "a calculated one from the Alexandria database"}, "values": {"filled_shells": {"Ru 4d": {"electrons_per_atom": 7.1, "centre_eV": -3.23, "lower_mark_eV": -6.3, "upper_mark_eV": -0.6}, "Pt 5d": {"electrons_per_atom": 8.9, "centre_eV": -3.76, "lower_mark_eV": -6.4, "upper_mark_eV": -1.0}}, "states_at_the_fermi_level_per_eV_per_atom": 1.19, "mean_states_per_eV_per_atom_in_ranges_from_the_fermi_level": {"−1.5 to 0 eV": 1.08, "−0.3 to 0 eV": 0.97, "0 to 0.3 eV": 1.32, "0 to 1.5 eV": 0.85}, "shares_at_the_fermi_level_percent": {"Pt 5d": 56, "Ru 4d": 38, "the rest": 5}, "states_at_the_fermi_level_per_eV_per_atom_of_its_element": {"Ru 4d": 1.82, "Pt 5d": 0.89}}, "ground_state": {"method": "r²SCAN", "program": "our DFT code", "energy_above_hull_meV_per_atom": 3, "magnetic_order": "none"}, "notes_on_the_results": {"notes": ["Within 1.5 eV of the Fermi level the density of states, per eV and atom and averaged over about 0.1 eV, is highest (1.49) at +0.40 eV. Within 1.5 eV of the Fermi level it is lowest (0.30) at the upper end of that range."]}, "run_times": {"this_property": ["Our DFT code, r²SCAN single point with density of states (4 atoms, 845 k-points, 5,184-point k-mesh for the density of states): 22 s on 4 vCPUs (AMD EPYC)."]}}